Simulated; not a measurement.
{"formula": "Ba4InTaO8", "space_group": "Cmmm", "property": "Bader charges", "method": {"name": "r²SCAN, with Bader's analysis of the density", "program": "our DFT code", "known_error": "In our tests on over 100 crystals, our DFT code's and VASP's mean charges of an element differed by 0.01 e in the median, and by about 0.3 e at most, in perchlorates, where our DFT code's match a calculation with all the electrons."}, "notes": ["Sites are numbered by element in the order of the structure's list, and are given only where an element's atoms differ by 0.05 e or more.", "A Bader charge is not an oxidation state: in a salt it's usually smaller, and in an alloy it also counts how the atoms share the space.", "Our own script averages the atoms' charges, and gives any maximum of the density on a bond between two like atoms of a non-metal or metalloid to those atoms.", "The values leave out spin–orbit coupling.", "The remaining notes are on the crystal's structure and ground state.", "In a wide-gap oxide of Ti, V, Nb, Ta, Mo or W, the gap in r²SCAN is typically 0 to 15% below the measured edge of absorption, by our tests."], "structure": {"cell": {"a": 5.885, "b": 13.358, "c": 5.899}, "sites": [["Ba", "4i", 0, 0.3533, 0], ["Ba", "4j", 0, 0.1458, 0.5], ["In", "2a", 0, 0, 0], ["Ta", "2c", 0.5, 0, 0.5], ["O", "4i", 0, 0.1609, 0], ["O", "4j", 0, 0.3485, 0.5], ["O", "8o", 0.2612, 0, 0.2639]], "relaxed_in": "r²SCAN", "starting_structure": "a calculated one, made by putting other elements into a structure from the Materials Project or the Crystallography Open Database and relaxing it with the learned potential PET-OMat"}, "values": {"mean_charges_e": {"Ba": 1.55, "In": 1.93, "Ta": 2.96, "O": -1.39}, "charges_of_unlike_sites_e": {"O1": -1.42, "O2": -1.4, "O3": -1.36}, "mean_basin_volumes_Å3": {"Ba": 23.9, "In": 11.2, "Ta": 8.8, "O": 14.5}}, "ground_state": {"method": "r²SCAN", "program": "our DFT code", "energy_above_hull_meV_per_atom": 0, "magnetic_order": "none"}, "run_times": {"this_property": ["Our DFT code, r²SCAN single point with Bader charges (14 atoms, 200 k-points): 17 s on 4 vCPUs (AMD EPYC)."]}}